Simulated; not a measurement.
{"formula": "Cs2CuHgBr5", "space_group": "Cmc2_1", "property": "Bader charges", "method": {"name": "r²SCAN+rVV10, with Bader's analysis of the density", "program": "our DFT code", "known_error": "In our tests on over 100 crystals, our DFT code's and VASP's mean charges of an element differed by 0.01 e in the median, and by about 0.3 e at most, in perchlorates, where our DFT code's match a calculation with all the electrons."}, "notes": ["Sites are numbered by element in the order of the structure's list, and are given only where an element's atoms differ by 0.05 e or more.", "A Bader charge is not an oxidation state: in a salt it's usually smaller, and in an alloy it also counts how the atoms share the space.", "Our own script averages the atoms' charges, and gives any maximum of the density on a bond between two like atoms of a non-metal or metalloid to those atoms.", "The values leave out spin–orbit coupling.", "The remaining notes are on the crystal's structure and ground state.", "r²SCAN binds monovalent Cu in halides too weakly against divalent Cu and the metal, by 0.3 to 0.5 eV for each Cu atom in our tests against measurement. So it makes the real CuCl, CuBr and CuI unstable, and halides with less Cu too stable.", "r²SCAN+rVV10 puts Cu's and Ag's filled d levels too high, so such a compound's gap is typically 1 to 2 eV too narrow, and can close."], "caution": "The crystal's structure or ground state is in some doubt; see the notes after the results.", "structure": {"cell": {"a": 4.422, "b": 20.779, "c": 13.846}, "sites": [["Cs", "4a", 0, 0.1132, 0], ["Cs", "4a", 0, 0.129, 0.3982], ["Cu", "4a", 0, 0.4176, 0.2718], ["Hg", "4a", 0, 0.2172, 0.6801], ["Br", "4a", 0, 0.086, 0.6805], ["Br", "4a", 0, 0.2819, 0.0462], ["Br", "4a", 0, 0.3038, 0.3268], ["Br", "4a", 0, 0.3435, 0.6987], ["Br", "4a", 0, 0.498, 0.3925]], "relaxed_in": "r²SCAN+rVV10", "starting_structure": "a calculated one from the Alexandria database"}, "values": {"mean_charges_e": {"Cs": 0.84, "Cu": 0.53, "Hg": 0.75, "Br": -0.59}, "charges_of_unlike_sites_e": {"Br1": -0.5, "Br2": -0.59, "Br3": -0.59, "Br4": -0.57, "Br5": -0.7}, "mean_basin_volumes_Å3": {"Cs": 37.5, "Cu": 16.2, "Hg": 22.0, "Br": 38.0}}, "ground_state": {"method": "r²SCAN+rVV10", "program": "our DFT code", "energy_above_hull_meV_per_atom": 41, "magnetic_order": "none"}, "notes_on_the_results": {"notes": ["The basins leave out 5% of the cell, where the density is under 0.001 electrons per bohr³.", "The remaining notes are on the crystal's structure and ground state.", "The crystal's relaxation moved far from the starting structure."]}, "run_times": {"this_property": ["Our DFT code, r²SCAN+rVV10 single point with Bader charges (18 atoms, 81 k-points): 14 s on 16 vCPUs (AMD EPYC)."]}}